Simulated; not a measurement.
{"formula": "Na2CeNpTe4", "space_group": "P2/m", "property": "relaxed structure and formation energy", "method": {"name": "r²SCAN+rVV10", "program": "dft", "known_error": "On compounds of Pa to Cm in our tests, with or without rVV10, it missed over 50 measured formation enthalpies by 0.07 to 0.08 eV per atom and 147 volumes by 2.2% on average."}, "notes": ["A learned potential took the relaxation's first steps, and DFT finished it. No distortion of lower symmetry was looked for, except any that an order of spins or orbitals brings, so the crystal may be unstable against one.", "The values with spin–orbit coupling rest on a further run, with no atom moved and the spins started along c. All the others leave it out. With Pa to Cm we haven't tested the coupling's effect on the formation energy against measurement, and it can differ much between functionals and between programs.", "The hull is built from a list of measured and predicted phases of these elements, in the same method. Most of those were relaxed by a learned potential and then loosely by DFT, which in a few left the potential's cell as it was.", "In our tests the cohesive energies of Th to Cm missed by up to 1 eV per atom.", "A label such as Na1 counts that element's sites, in the structure's order.", "The formation energy is relative to bcc Na, fcc Ce, α-Np and trigonal Te.", "Our list of phases has no other structure of this formula, so none was compared.", "r²SCAN leaves the 4f electron of trivalent Ce at the Fermi level, which can make an insulator a metal. A partly filled 4f shell has several states in r²SCAN, and a calculation can end in one that is up to 0.1 eV per atom above the lowest.", "A partly filled 5f shell has several states in r²SCAN, and a calculation can end in one that is up to 0.1 eV per atom above the lowest, with another gap and another ranking of the magnetic orders.", "The moments on neptunium are the spins alone, without the orbital moment, which opposes the spin and is usually as large or larger. The real moments on neptunium, and their order, may be quite different, or they may vanish.", "Neptunium has no stable isotope, so this crystal is radioactive.", "With spin–orbit coupling a gap in r²SCAN+rVV10 is usually too narrow, so it needn't be nearer the real one than the gap without.", "r²SCAN+rVV10 can choose the wrong magnetic order, or give one to a crystal that really has none.", "The moment on Ce is the spin alone, without the orbital moment, which opposes the spin and is usually larger."], "caution": "Some of these results are doubtful; see the notes after them.", "structure": {"cell": {"a": 7.884, "b": 4.539, "c": 7.85, "beta": 109.44}, "sites": [["Na", "1a", 0, 0, 0], ["Na", "1e", 0.5, 0.5, 0], ["Ce", "1f", 0, 0.5, 0.5], ["Np", "1g", 0.5, 0, 0.5], ["Te", "2m", 0.2503, 0, 0.7431], ["Te", "2n", 0.2546, 0.5, 0.2578]], "relaxed_in": "r²SCAN+rVV10", "before_relaxation": {"source": "a calculated one from the Alexandria database", "space_group": "P2/m", "cell": {"a": 7.875, "b": 4.549, "c": 7.954, "beta": 109.39}, "sites": [["Na", "1a", 0, 0, 0], ["Na", "1e", 0.5, 0.5, 0], ["Ce", "1f", 0, 0.5, 0.5], ["Np", "1g", 0.5, 0, 0.5], ["Te", "2m", 0.248, 0, 0.7389], ["Te", "2n", 0.2572, 0.5, 0.2641]]}}, "values": {"formation_energy_eV_per_atom": -1.456, "energy_above_hull_meV_per_atom": 0, "cohesive_energy_eV_per_atom": 4.15, "band_gap_eV": 0.81, "gap_is_direct": true, "least_direct_gap_eV": 0.81, "density_g_per_cm3": 5.85, "volume_Å3_per_atom": 33.11, "magnetic_order": "ferromagnetic", "kind_of_order_is_decided_in_this_method": false, "net_moment_μB_per_formula_unit": 5.0, "formation_energy_with_spin_orbit_eV_per_atom": -1.424, "band_gap_with_spin_orbit_eV": 0.61, "dimensions_of_bonding": 3, "is_polar": false, "nearest_neighbours_Å": {"Np–Te": 3.17, "Ce–Te": 3.19, "Na–Te": 3.23}, "neighbours": {"Na1": "6 Te (4 at 3.25 and 2 at 3.26 Å) [NaTe₆ octahedron]", "Na2": "6 Te at 3.23 Å [NaTe₆ octahedron]", "Ce": "6 Te at 3.19 Å [CeTe₆ octahedron]", "Np": "6 Te at 3.17 Å [NpTe₆ octahedron]", "Te1": "1 Np at 3.17 Å, 2 Ce at 3.19 Å and 3 Na (2 at 3.23 and 1 at 3.26 Å)", "Te2": "2 Np at 3.17 Å, 1 Ce at 3.19 Å and 3 Na (1 at 3.23 and 2 at 3.25 Å)"}, "lowest_mixture_of_other_formulas": [{"formula": "NaCeTe2", "space_group": "Fd-3m", "share_of_atoms": 0.5, "formation_energy_eV_per_atom": -1.569, "structure_is_by_analogy": true}, {"formula": "NaNpTe2", "space_group": "R-3m", "share_of_atoms": 0.5, "formation_energy_eV_per_atom": -1.338, "structure_is_from": "Alexandria"}], "energy_above_that_mixture_meV_per_atom": -2}, "notes_on_the_results": {"notes": ["Through its 6 Te, Na1 shares edges with 6 Na, 4 Ce and 2 Np, and corners with 6 Np. Through its 6 Te, Na2 shares edges with 6 Na, 2 Ce and 4 Np, and corners with 6 Ce. Through its 6 Te, Ce shares edges with 6 Na, 2 Ce and 4 Np, and corners with 6 Na. Through its 6 Te, Np shares edges with 6 Na, 4 Ce and 2 Np, and corners with 6 Na.", "The magnetic order is undecided, since the states that were compared may fill their orbitals differently.", "The band gap is direct, at the zone-boundary point k = (0.5, 0.5, −0.5). Both edges of the gap belong to the majority spin. The valence bands are as high at the zone-boundary point k = (0, 0.5, 0), to within 0.01 eV. Here k is in the reciprocal axes of the conventional cell.", "Spin–orbit coupling changes the gap by at most a third, and on average narrows the direct gaps by under a third of the least one, so the bands are taken not to be inverted by it.", "Beside the open 4f shell of trivalent Ce, the gap in r²SCAN+rVV10 usually opens at the 4f levels, and one of this size was typically a third of HSE06's in our tests."]}, "run_times": {"relaxation_and_ground_state": ["The learned potential PET-OMat, first guess at the structure, which DFT may not use (8 atoms): 8 s on 4 vCPUs (Intel Xeon).", "r²SCAN+rVV10 single point, 6 runs (8 atoms, spin-polarised): from 1.8 min (60 k-points, light settings) to 6.4 min (48 k-points, light settings) on 4 vCPUs (Intel Xeon), summing to 20 min.", "r²SCAN+rVV10 single point, 10 runs (spin-polarised): from 62 s (16 atoms, 24 k-points, light settings) to 25 min (16 atoms, 72 k-points) on 16 vCPUs (Intel Xeon), summing to 69 min.", "r²SCAN+rVV10 relaxation, with its SCF unconverged, 2 runs (spin-polarised): 2.4 min (8 atoms, 80 k-points) and 28 min (16 atoms, 64 k-points, 3 steps) on 16 vCPUs (Intel Xeon).", "r²SCAN+rVV10 relaxation, 2 runs (8 atoms, spin-polarised): 3.3 min (128 k-points, 2 steps) and 12 min (80 k-points, 6 steps) on 16 vCPUs (Intel Xeon).", "r²SCAN+rVV10 relaxation, 2 runs (16 atoms, spin-polarised, 4 steps): 19 min (72 k-points) and 32 min (64 k-points) on 32 vCPUs (Intel Xeon).", "r²SCAN+rVV10 single point, with its SCF unconverged (16 atoms, 64 k-points, spin-polarised): 7.7 min on 16 vCPUs (Intel Xeon).", "r²SCAN+rVV10 single point with band energies, 4 runs (8 atoms, spin-polarised): from 2.5 min to 6.3 min (both of those: 128 k-points, bands at 162 k-points) on 16 vCPUs (Intel Xeon), summing to 14 min.", "r²SCAN+rVV10+SOC single point with band energies, 2 runs (8 atoms, 48 k-points): 8.3 min (with a search for the band edges over many further k-points) and 12 min (bands at 17 k-points) on 16 vCPUs (AMD EPYC).", "Together these used 70 vCPU-hours."]}}